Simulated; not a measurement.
{"material": "amorphous Ta₀.₆Al₀.₄O₂.₁ on InGaAs₂", "family": "amorphous insulators on silicon, germanium and other cubic channels", "design": {"channel": "InGaAs2", "host": "Ta", "guest": "Al", "share": 0.4, "nitrogen": 0}, "what": "one periodic stack of amorphous Ta₀.₆Al₀.₄O₂.₁ and InGaAs₂(001), with two interfaces", "formula": "Al19Ga24In24Ta29As40O113", "method": "A stack is periodic, with two abrupt interfaces on InGaAs₂(001), and has no native oxide, interlayer, hydrogen or fixed charge. Both of the channel's faces end in Ga and In. The insulator has just enough extra anions to take the electrons of the faces' cut bonds. The channel is an unstrained, ordered cell of eight atoms, and not a random alloy. The insulator was melted and quenched between the faces by the learned potential PET-MAD, with every mass set to 25 u, under restraints that keep the channel whole, its back bonds free of anions, the anions apart and the film unpolarised. Then r²SCAN relaxed it for up to about eight steps at one k-point, with the channel's inner planes held, and lined up the two sides by the potentials at their atoms. The insulator's edges are medians over 6 cells of the glass alone, which PET-MAD quenched and r²SCAN relaxed. They are from PBE0 with 1/ε∞ of exact exchange, in one snapshot of PET-MAD's zero-point and 300 K vibrations. The channel's edges are HSE06's at r²SCAN's lattice, with the valence edge raised as spin–orbit coupling raises r²SCAN's. The code is our DFT code, but for the channel's lattice and spin–orbit shift and the glass's ε∞, which are VASP's.", "check_against_measurements": {"summary": "This method failed its check, against internal photoemission from one group on 12 channels and photoemission from seven groups on silicon. Between channels, a change in the insulator's conduction edge over the channel's valence edge was 0.68 eV off (root mean square), where 0.5 was allowed and predicting no change gives 0.70. A change of insulator was 0.69 eV off for electrons, against 0.64, and 0.87 for holes, against 0.92. Without silica, both were about twice as far off as predicting no change. Against internal photoemission, the conduction edges of insulators other than silica lay 0.5 eV too low on silicon, on average, and 0.5 eV too high on germanium. Barriers for holes were 0.7 eV too high on average, and Al₂O₃'s and HfO₂'s on silicon 0.9 to 2.3 eV too high. Nine of the alloy channels weren't compared, SiGe among them. The channel's gap, which the barrier for electrons subtracts, is unchecked, as are the density, the permittivity and the bonds.", "properties": {}}, "caveats": ["The potential feels no long-range field, and it sets where the ions near the interface end up, and so the interface's dipole. Melting eight pairs again in r²SCAN moved their mean barriers by up to 0.7 eV, and the standard errors leave that out.", "A stack has a gap if r²SCAN gives it over 0.3 eV at its one k-point. The others are averaged in, and the mean is unsound if they are the majority.", "By our own rule, a cell is partly crystallised if its cations' strongest Bragg peak is over half a perfect crystal's. Glassy ones have 0.15 to 0.4 of it, and some lie between.", "The hybrid's gaps of these glasses can miss those of real films by about 2 eV either way. Silica's is 9.9 eV against a measured 8.9 (Afanas'ev and Stesmans, 2000)."], "this_stack": {"electron_barrier_ev": 2.432, "hole_barrier_ev": 3.414, "r2scan_gap_at_one_k_point_ev": 1.393}, "mean_of_all_stacks": {"electron_barrier_ev": 2.43, "hole_barrier_ev": 3.416, "percent_with_a_gap": 100.0}, "partly_crystallised": false, "strongest_bragg_peak_of_the_cations": 0.131, "mean_atom_of_the_channel_faces": {"bonds_to_insulator_anions": 2.375, "bonds_to_insulator_cations": 0.188, "bonds_along_the_face": 0.0, "share_with_under_four_bonds": 0.0}, "largest_force_left_ev_angstrom": 0.107, "quench_ps": 13.8, "structure_from_learned_potential": {"lattice_angstrom": [[11.782, 0.0, 0.0], [0.0, 11.782, 0.0], [0.0, 0.0, 33.092]], "sites_fractional": [["Ga", 0.9658, 0.9985, 0.4409], ["In", 0.281, 0.2766, 0.4529], ["Ga", 0.9407, 0.4651, 0.4399], ["In", 0.2799, 0.7941, 0.4507], ["Ga", 0.4838, 0.0094, 0.437], ["In", 0.7261, 0.226, 0.4419], ["Ga", 0.5028, 0.519, 0.4362], ["In", 0.753, 0.7383, 0.4335], ["As", 0.1088, 0.3684, 0.408], ["As", 0.378, 0.1444, 0.3969], ["As", 0.1122, 0.8795, 0.4055], ["As", 0.3689, 0.6378, 0.3996], ["As", 0.6116, 0.3745, 0.3984], ["As", 0.8743, 0.129, 0.3957], ["As", 0.6024, 0.8713, 0.3987], ["As", 0.8814, 0.6146, 0.3914], ["Ga", 0.0037, 0.2514, 0.3563], ["In", 0.2462, 0.0011, 0.3576], ["Ga", 0.0049, 0.7532, 0.356], ["In", 0.2401, 0.4958, 0.3583], ["Ga", 0.4998, 0.2536, 0.3535], ["In", 0.7421, 0.9926, 0.355], ["Ga", 0.4937, 0.7469, 0.3544], ["In", 0.7416, 0.4912, 0.3521], ["As", 0.1151, 0.125, 0.3115], ["As", 0.385, 0.375, 0.3115], ["As", 0.1151, 0.625, 0.3115], ["As", 0.385, 0.875, 0.3115], ["As", 0.6151, 0.125, 0.3115], ["As", 0.885, 0.375, 0.3115], ["As", 0.6151, 0.625, 0.3115], ["As", 0.885, 0.875, 0.3115], ["Ga", 0.0, 0.0, 0.267], ["In", 0.25, 0.25, 0.267], ["Ga", 0.0, 0.5, 0.267], ["In", 0.25, 0.75, 0.267], ["Ga", 0.5, 0.0, 0.267], ["In", 0.75, 0.25, 0.267], ["Ga", 0.5, 0.5, 0.267], ["In", 0.75, 0.75, 0.267], ["As", 0.1151, 0.375, 0.2225], ["As", 0.385, 0.125, 0.2225], ["As", 0.1151, 0.875, 0.2225], ["As", 0.385, 0.625, 0.2225], ["As", 0.6151, 0.375, 0.2225], ["As", 0.885, 0.125, 0.2225], ["As", 0.6151, 0.875, 0.2225], ["As", 0.885, 0.625, 0.2225], ["Ga", 0.0, 0.25, 0.178], ["In", 0.25, 0.0, 0.178], ["Ga", 0.0, 0.75, 0.178], ["In", 0.25, 0.5, 0.178], ["Ga", 0.5, 0.25, 0.178], ["In", 0.75, 0.0, 0.178], ["Ga", 0.5, 0.75, 0.178], ["In", 0.75, 0.5, 0.178], ["As", 0.1151, 0.125, 0.1335], ["As", 0.385, 0.375, 0.1335], ["As", 0.1151, 0.625, 0.1335], ["As", 0.385, 0.875, 0.1335], ["As", 0.6151, 0.125, 0.1335], ["As", 0.885, 0.375, 0.1335], ["As", 0.6151, 0.625, 0.1335], ["As", 0.885, 0.875, 0.1335], ["Ga", 0.9988, 0.0061, 0.0883], ["In", 0.2499, 0.2515, 0.0865], ["Ga", 0.0011, 0.4974, 0.0891], ["In", 0.2444, 0.7566, 0.0911], ["Ga", 0.5048, 0.9978, 0.0897], ["In", 0.7488, 0.2547, 0.0869], ["Ga", 0.4994, 0.5017, 0.0889], ["In", 0.7584, 0.7424, 0.0862], ["As", 0.1123, 0.3818, 0.042], ["As", 0.3834, 0.1093, 0.0451], ["As", 0.1058, 0.8714, 0.0454], ["As", 0.3854, 0.6387, 0.0492], ["As", 0.6071, 0.3747, 0.0419], ["As", 0.8978, 0.1432, 0.0415], ["As", 0.6315, 0.8852, 0.0438], ["As", 0.8798, 0.599, 0.0397], ["Ga", 0.9681, 0.2971, 0.9879], ["In", 0.2504, 0.9756, 0.9985], ["Ga", 0.0162, 0.7142, 0.0023], ["In", 0.2441, 0.5251, 0.0037], ["Ga", 0.5187, 0.2097, 0.0016], ["In", 0.7587, 0.024, 0.9984], ["Ga", 0.492, 0.7723, 0.0066], ["In", 0.7363, 0.4742, 0.9862], ["O", 0.3833, 0.168, 0.6173], ["O", 0.9453, 0.6242, 0.6673], ["O", 0.2382, 0.14, 0.4911], ["Ta", 0.8163, 0.7396, 0.6626], ["O", 0.4721, 0.3744, 0.5833], ["O", 0.1403, 0.89, 0.9489], ["O", 0.6706, 0.7423, 0.6435], ["Ta", 0.1816, 0.3721, 0.5572], ["O", 0.5448, 0.7177, 0.8539], ["Ta", 0.1429, 0.6145, 0.852], ["O", 0.8052, 0.7629, 0.7171], ["O", 0.744, 0.7494, 0.4979], ["O", 0.8064, 0.1428, 0.8111], ["O", 0.076, 0.0847, 0.7261], ["Ta", 0.4555, 0.4047, 0.9293], ["Ta", 0.4346, 0.8876, 0.9201], ["O", 0.0453, 0.2106, 0.8228], ["O", 0.319, 0.9613, 0.6984], ["Ta", 0.2004, 0.6359, 0.7559], ["O", 0.0152, 0.4527, 0.607], ["O", 0.0615, 0.4012, 0.6957], ["Al", 0.4481, 0.6054, 0.8522], ["O", 0.0512, 0.7818, 0.5941], ["Ta", 0.4718, 0.3455, 0.8185], ["O", 0.8839, 0.8665, 0.6423], ["O", 0.3839, 0.898, 0.8643], ["O", 0.4334, 0.2481, 0.9555], ["O", 0.6091, 0.4636, 0.6804], ["Ta", 0.4076, 0.8757, 0.741], ["O", 0.598, 0.2953, 0.635], ["O", 0.5297, 0.8622, 0.712], ["O", 0.1511, 0.6608, 0.9765], ["O", 0.7284, 0.2386, 0.7093], ["O", 0.486, 0.8678, 0.7939], ["Al", 0.9994, 0.914, 0.6137], ["O", 0.6208, 0.5403, 0.6045], ["O", 0.6287, 0.1116, 0.7708], ["O", 0.1112, 0.9526, 0.6443], ["Ta", 0.4705, 0.3942, 0.5234], ["Ta", 0.6574, 0.1537, 0.8358], ["O", 0.3781, 0.4959, 0.9655], ["O", 0.4699, 0.3408, 0.8766], ["Al", 0.7662, 0.5162, 0.5932], ["Ta", 0.9809, 0.9021, 0.9284], ["O", 0.2927, 0.3453, 0.9177], ["O", 0.733, 0.5786, 0.9369], ["O", 0.8145, 0.9902, 0.7396], ["O", 0.6241, 0.4136, 0.5119], ["Ta", 0.7356, 0.3749, 0.6815], ["Ta", 0.107, 0.7643, 0.5373], ["O", 0.3449, 0.0105, 0.7773], ["O", 0.8402, 0.462, 0.7094], ["O", 0.2884, 0.0941, 0.8587], ["Ta", 0.518, 0.2133, 0.5952], ["O", 0.5848, 0.843, 0.9155], ["Ta", 0.6025, 0.0658, 0.5226], ["O", 0.0994, 0.0126, 0.8013], ["O", 0.0355, 0.6107, 0.5539], ["O", 0.9359, 0.833, 0.7899], ["Ta", 0.7722, 0.1354, 0.754], ["O", 0.1502, 0.2194, 0.894], ["O", 0.2993, 0.3345, 0.5223], ["Ta", 0.3067, 0.6096, 0.6192], ["Ta", 0.1234, 0.1048, 0.8541], ["O", 0.4462, 0.0269, 0.5353], ["O", 0.5856, 0.7285, 0.5597], ["O", 0.8263, 0.4639, 0.5465], ["Ta", 0.863, 0.7501, 0.8415], ["O", 0.8492, 0.6371, 0.6045], ["Ta", 0.6211, 0.6697, 0.9151], ["Al", 0.9333, 0.3232, 0.6116], ["Al", 0.763, 0.3593, 0.5136], ["O", 0.1575, 0.2648, 0.7527], ["O", 0.88, 0.0003, 0.9518], ["O", 0.3573, 0.9526, 0.4643], ["O", 0.6249, 0.097, 0.5809], ["O", 0.6317, 0.3041, 0.8151], ["O", 0.4108, 0.7496, 0.498], ["O", 0.2435, 0.4999, 0.5803], ["O", 0.5091, 0.5532, 0.8998], ["O", 0.4248, 0.0519, 0.9187], ["O", 0.0608, 0.6203, 0.7319], ["Al", 0.081, 0.868, 0.784], ["O", 0.2762, 0.5059, 0.7346], ["Al", 0.0551, 0.1532, 0.7745], ["O", 0.9109, 0.2454, 0.5671], ["O", 0.1195, 0.481, 0.8796], ["O", 0.1178, 0.7252, 0.892], ["O", 0.4306, 0.708, 0.6222], ["O", 0.7481, 0.6976, 0.8741], ["O", 0.561, 0.6874, 0.9677], ["Al", 0.9784, 0.5212, 0.7066], ["O", 0.8334, 0.3661, 0.466], ["O", 0.1899, 0.8926, 0.5174], ["O", 0.1711, 0.5199, 0.7977], ["Al", 0.3249, 0.6556, 0.5256], ["O", 0.3929, 0.4952, 0.6421], ["O", 0.4254, 0.3985, 0.4652], ["O", 0.9573, 0.0117, 0.5767], ["O", 0.1164, 0.8672, 0.7312], ["O", 0.9702, 0.081, 0.4921], ["O", 0.8029, 0.3978, 0.6261], ["O", 0.6969, 0.1933, 0.889], ["O", 0.5884, 0.632, 0.4631], ["O", 0.7471, 0.2031, 0.5132], ["O", 0.0467, 0.0126, 0.8882], ["Al", 0.1435, 0.3637, 0.91], ["O", 0.2336, 0.0567, 0.5736], ["O", 0.2602, 0.7087, 0.5695], ["Ta", 0.3147, 0.1745, 0.9185], ["Al", 0.9617, 0.5099, 0.525], ["Ta", 0.0523, 0.2427, 0.6977], ["Al", 0.5301, 0.4396, 0.6331], ["Ta", 0.2891, 0.0227, 0.5221], ["O", 0.1548, 0.7425, 0.8007], ["O", 0.8522, 0.896, 0.452], ["Ta", 0.0201, 0.6122, 0.6137], ["O", 0.0586, 0.3607, 0.9516], ["O", 0.4209, 0.5446, 0.5307], ["O", 0.9428, 0.7727, 0.9581], ["O", 0.0581, 0.3951, 0.5238], ["O", 0.3021, 0.6226, 0.8528], ["Ta", 0.4216, 0.0117, 0.8261], ["O", 0.1967, 0.6758, 0.4966], ["O", 0.7699, 0.99, 0.5274], ["Ta", 0.1646, 0.9808, 0.6961], ["O", 0.91, 0.8562, 0.8782], ["O", 0.1622, 0.6307, 0.6434], ["O", 0.3201, 0.7379, 0.7382], ["O", 0.5974, 0.9883, 0.8411], ["Al", 0.233, 0.1475, 0.6167], ["O", 0.6469, 0.1492, 0.9738], ["O", 0.7314, 0.8076, 0.8025], ["O", 0.5865, 0.9094, 0.499], ["O", 0.5163, 0.2244, 0.5341], ["O", 0.951, 0.5694, 0.4786], ["Al", 0.1945, 0.7515, 0.9361], ["O", 0.2968, 0.3434, 0.8258], ["O", 0.97, 0.8182, 0.5183], ["Al", 0.8345, 0.8657, 0.5037], ["O", 0.3379, 0.7604, 0.9247], ["Al", 0.5984, 0.8352, 0.8271], ["O", 0.9387, 0.2187, 0.7427], ["Al", 0.7027, 0.2515, 0.9388], ["Ta", 0.5747, 0.7511, 0.5056], ["Ta", 0.8891, 0.1069, 0.5389], ["O", 0.1542, 0.2603, 0.5947], ["Al", 0.5724, 0.6868, 0.6102], ["O", 0.4083, 0.8931, 0.9805], ["Al", 0.8136, 0.8526, 0.7595], ["O", 0.8222, 0.3183, 0.9643], ["O", 0.9506, 0.2375, 0.6542], ["O", 0.9699, 0.6378, 0.8365], ["O", 0.5908, 0.1083, 0.4651], ["O", 0.6113, 0.3726, 0.9443], ["Ta", 0.257, 0.3796, 0.7731], ["O", 0.2304, 0.1125, 0.9578], ["O", 0.4821, 0.1633, 0.8299], ["O", 0.4816, 0.5025, 0.816], ["O", 0.1757, 0.158, 0.6668], ["O", 0.4077, 0.3328, 0.7627]]}, "structure_after_r2scan": {"lattice_angstrom": [[11.782, 0.0, 0.0], [0.0, 11.782, 0.0], [0.0, 0.0, 33.092]], "sites_fractional": [["Ga", 0.973, 0.9912, 0.4421], ["In", 0.2793, 0.2648, 0.4558], ["Ga", 0.9456, 0.463, 0.4402], ["In", 0.2845, 0.7836, 0.4524], ["Ga", 0.4853, 0.0025, 0.4386], ["In", 0.7331, 0.2187, 0.4425], ["Ga", 0.5075, 0.5104, 0.4366], ["In", 0.7568, 0.7377, 0.4334], ["As", 0.1117, 0.3631, 0.409], ["As", 0.3798, 0.1404, 0.3989], ["As", 0.1175, 0.8728, 0.4067], ["As", 0.3735, 0.6322, 0.4005], ["As", 0.6167, 0.3676, 0.3993], ["As", 0.881, 0.1231, 0.3968], ["As", 0.6038, 0.8676, 0.3994], ["As", 0.8859, 0.6124, 0.3921], ["Ga", 0.0041, 0.2509, 0.3564], ["In", 0.2458, 0.9999, 0.3581], ["Ga", 0.0061, 0.7531, 0.356], ["In", 0.2399, 0.4937, 0.359], ["Ga", 0.4994, 0.2522, 0.3541], ["In", 0.7428, 0.9928, 0.3555], ["Ga", 0.4936, 0.745, 0.3544], ["In", 0.7424, 0.4919, 0.3527], ["As", 0.1151, 0.125, 0.3115], ["As", 0.385, 0.375, 0.3115], ["As", 0.1151, 0.625, 0.3115], ["As", 0.385, 0.875, 0.3115], ["As", 0.6151, 0.125, 0.3115], ["As", 0.885, 0.375, 0.3115], ["As", 0.6151, 0.625, 0.3115], ["As", 0.885, 0.875, 0.3115], ["Ga", 0.0, 0.0, 0.267], ["In", 0.25, 0.25, 0.267], ["Ga", 0.0, 0.5, 0.267], ["In", 0.25, 0.75, 0.267], ["Ga", 0.5, 0.0, 0.267], ["In", 0.75, 0.25, 0.267], ["Ga", 0.5, 0.5, 0.267], ["In", 0.75, 0.75, 0.267], ["As", 0.1151, 0.375, 0.2225], ["As", 0.385, 0.125, 0.2225], ["As", 0.1151, 0.875, 0.2225], ["As", 0.385, 0.625, 0.2225], ["As", 0.6151, 0.375, 0.2225], ["As", 0.885, 0.125, 0.2225], ["As", 0.6151, 0.875, 0.2225], ["As", 0.885, 0.625, 0.2225], ["Ga", 0.0, 0.25, 0.178], ["In", 0.25, 0.0, 0.178], ["Ga", 0.0, 0.75, 0.178], ["In", 0.25, 0.5, 0.178], ["Ga", 0.5, 0.25, 0.178], ["In", 0.75, 0.0, 0.178], ["Ga", 0.5, 0.75, 0.178], ["In", 0.75, 0.5, 0.178], ["As", 0.1151, 0.125, 0.1335], ["As", 0.385, 0.375, 0.1335], ["As", 0.1151, 0.625, 0.1335], ["As", 0.385, 0.875, 0.1335], ["As", 0.6151, 0.125, 0.1335], ["As", 0.885, 0.375, 0.1335], ["As", 0.6151, 0.625, 0.1335], ["As", 0.885, 0.875, 0.1335], ["Ga", 0.9995, 0.0025, 0.0892], ["In", 0.2505, 0.2494, 0.0867], ["Ga", 0.004, 0.4938, 0.0878], ["In", 0.2458, 0.7545, 0.0915], ["Ga", 0.5076, 0.9942, 0.0915], ["In", 0.7524, 0.2521, 0.0879], ["Ga", 0.4975, 0.5035, 0.0888], ["In", 0.7602, 0.7393, 0.0864], ["As", 0.1111, 0.3722, 0.04], ["As", 0.3852, 0.1043, 0.0489], ["As", 0.1037, 0.8669, 0.0469], ["As", 0.3802, 0.6346, 0.0485], ["As", 0.613, 0.3764, 0.0444], ["As", 0.8987, 0.1365, 0.0429], ["As", 0.6299, 0.8805, 0.0454], ["As", 0.8799, 0.5957, 0.0391], ["Ga", 0.9647, 0.2772, 0.9882], ["In", 0.249, 0.9744, 0.002], ["Ga", 0.0226, 0.7075, 0.0034], ["In", 0.2535, 0.5034, 0.0007], ["Ga", 0.5265, 0.2089, 0.0107], ["In", 0.7587, 0.015, 0.0007], ["Ga", 0.4891, 0.7708, 0.0079], ["In", 0.7404, 0.4678, 0.9863], ["O", 0.3902, 0.1514, 0.6197], ["O", 0.9515, 0.6107, 0.6688], ["O", 0.2359, 0.1274, 0.4954], ["Ta", 0.8171, 0.7208, 0.663], ["O", 0.4745, 0.3581, 0.5848], ["O", 0.1496, 0.8857, 0.9522], ["O", 0.67, 0.7194, 0.6459], ["Ta", 0.1874, 0.3516, 0.5575], ["O", 0.5452, 0.7032, 0.858], ["Ta", 0.1373, 0.6111, 0.855], ["O", 0.8076, 0.7457, 0.7181], ["O", 0.7478, 0.7422, 0.498], ["O", 0.8032, 0.1391, 0.8134], ["O", 0.0912, 0.0737, 0.7301], ["Ta", 0.4611, 0.4067, 0.9363], ["Ta", 0.4226, 0.8844, 0.9214], ["O", 0.0504, 0.2062, 0.8258], ["O", 0.3194, 0.9286, 0.6951], ["Ta", 0.1957, 0.6265, 0.759], ["O", 0.0189, 0.4358, 0.6108], ["O", 0.0655, 0.3838, 0.6985], ["Al", 0.4413, 0.5967, 0.8577], ["O", 0.0542, 0.7652, 0.5952], ["Ta", 0.4522, 0.324, 0.83], ["O", 0.8778, 0.849, 0.6417], ["O", 0.3878, 0.8911, 0.8648], ["O", 0.4355, 0.2514, 0.9666], ["O", 0.6107, 0.4474, 0.6817], ["Ta", 0.4135, 0.8567, 0.7396], ["O", 0.6023, 0.2789, 0.6364], ["O", 0.5419, 0.8447, 0.7143], ["O", 0.1571, 0.6493, 0.9782], ["O", 0.7283, 0.2259, 0.7117], ["O", 0.4819, 0.8435, 0.7953], ["Al", 0.9957, 0.8955, 0.614], ["O", 0.625, 0.5213, 0.6052], ["O", 0.6237, 0.1109, 0.7749], ["O", 0.0985, 0.9309, 0.6489], ["Ta", 0.4779, 0.3839, 0.5241], ["Ta", 0.6551, 0.1412, 0.8397], ["O", 0.4247, 0.4804, 0.9827], ["O", 0.4273, 0.306, 0.8893], ["Al", 0.7706, 0.4987, 0.5938], ["Ta", 0.9888, 0.9017, 0.9294], ["O", 0.276, 0.3764, 0.9401], ["O", 0.7261, 0.5664, 0.935], ["O", 0.8023, 0.9752, 0.7438], ["O", 0.6313, 0.4073, 0.5141], ["Ta", 0.7356, 0.3579, 0.681], ["Ta", 0.1091, 0.7466, 0.5377], ["O", 0.365, 0.9987, 0.7691], ["O", 0.842, 0.4458, 0.7084], ["O", 0.2775, 0.062, 0.8402], ["Ta", 0.5222, 0.1983, 0.5955], ["O", 0.5725, 0.8444, 0.9194], ["Ta", 0.6067, 0.0535, 0.523], ["O", 0.0799, 0.0027, 0.8055], ["O", 0.0395, 0.5927, 0.556], ["O", 0.9298, 0.8208, 0.7913], ["Ta", 0.768, 0.1235, 0.7566], ["O", 0.1932, 0.2216, 0.8938], ["O", 0.307, 0.3198, 0.5227], ["Ta", 0.3105, 0.5904, 0.6197], ["Ta", 0.1331, 0.1035, 0.8563], ["O", 0.4496, 0.0224, 0.5381], ["O", 0.5958, 0.7128, 0.5606], ["O", 0.8347, 0.4482, 0.5479], ["Ta", 0.8621, 0.7535, 0.8446], ["O", 0.8523, 0.6183, 0.6071], ["Ta", 0.6197, 0.6696, 0.9176], ["Al", 0.9375, 0.307, 0.614], ["Al", 0.7688, 0.3509, 0.5132], ["O", 0.1544, 0.2559, 0.7564], ["O", 0.8833, 0.9914, 0.9547], ["O", 0.3621, 0.9429, 0.4679], ["O", 0.6343, 0.0873, 0.5806], ["O", 0.6174, 0.2947, 0.8291], ["O", 0.4147, 0.7384, 0.5008], ["O", 0.2431, 0.4778, 0.5829], ["O", 0.498, 0.5493, 0.9063], ["O", 0.3847, 0.0504, 0.9216], ["O", 0.0577, 0.6032, 0.7347], ["Al", 0.0744, 0.8601, 0.7865], ["O", 0.2762, 0.4942, 0.7409], ["Al", 0.0527, 0.1397, 0.7779], ["O", 0.9191, 0.2284, 0.5702], ["O", 0.1164, 0.48, 0.8845], ["O", 0.1192, 0.7245, 0.8946], ["O", 0.4351, 0.6881, 0.6221], ["O", 0.7464, 0.7259, 0.8819], ["O", 0.5727, 0.6878, 0.9715], ["Al", 0.9807, 0.5044, 0.7069], ["O", 0.8385, 0.3619, 0.4662], ["O", 0.1955, 0.875, 0.5202], ["O", 0.164, 0.5136, 0.8019], ["Al", 0.3293, 0.6423, 0.527], ["O", 0.3952, 0.4769, 0.6443], ["O", 0.4307, 0.394, 0.4675], ["O", 0.9574, 0.9954, 0.5777], ["O", 0.117, 0.8563, 0.7349], ["O", 0.9774, 0.0692, 0.4941], ["O", 0.8055, 0.3799, 0.6265], ["O", 0.6952, 0.1679, 0.8941], ["O", 0.591, 0.6213, 0.4647], ["O", 0.7566, 0.1956, 0.5138], ["O", 0.0647, 0.0237, 0.897], ["Al", 0.1452, 0.3607, 0.9133], ["O", 0.2396, 0.0346, 0.5767], ["O", 0.2604, 0.6893, 0.5711], ["Ta", 0.3148, 0.1886, 0.9343], ["Al", 0.9687, 0.4936, 0.5257], ["Ta", 0.0567, 0.2248, 0.7001], ["Al", 0.5319, 0.422, 0.6337], ["Ta", 0.2927, 0.0081, 0.5238], ["O", 0.1477, 0.7339, 0.8037], ["O", 0.8584, 0.8894, 0.4531], ["Ta", 0.0262, 0.5955, 0.6154], ["O", 0.0393, 0.3207, 0.9451], ["O", 0.4246, 0.5324, 0.5361], ["O", 0.9553, 0.7693, 0.9585], ["O", 0.0631, 0.3777, 0.525], ["O", 0.2973, 0.6189, 0.8561], ["Ta", 0.4215, 0.9965, 0.8224], ["O", 0.2018, 0.6602, 0.4977], ["O", 0.774, 0.9794, 0.5279], ["Ta", 0.1675, 0.9643, 0.6972], ["O", 0.9272, 0.8634, 0.8769], ["O", 0.1681, 0.6129, 0.6455], ["O", 0.3202, 0.7213, 0.7412], ["O", 0.5972, 0.9728, 0.8413], ["Al", 0.2412, 0.1299, 0.6179], ["O", 0.6441, 0.1422, 0.9791], ["O", 0.7273, 0.7908, 0.8043], ["O", 0.5871, 0.8984, 0.5019], ["O", 0.523, 0.2164, 0.5346], ["O", 0.9608, 0.561, 0.4809], ["Al", 0.1957, 0.7453, 0.9389], ["O", 0.279, 0.3412, 0.8326], ["O", 0.9732, 0.8049, 0.5196], ["Al", 0.8404, 0.8565, 0.5042], ["O", 0.34, 0.7495, 0.9273], ["Al", 0.5959, 0.8205, 0.8292], ["O", 0.9397, 0.1973, 0.7445], ["Al", 0.7008, 0.2374, 0.9418], ["Ta", 0.5796, 0.7382, 0.5068], ["Ta", 0.8933, 0.0949, 0.5399], ["O", 0.1636, 0.2423, 0.5961], ["Al", 0.5766, 0.6675, 0.6102], ["O", 0.4043, 0.8909, 0.9826], ["Al", 0.8067, 0.8343, 0.7604], ["O", 0.816, 0.3063, 0.9685], ["O", 0.9533, 0.2221, 0.6572], ["O", 0.9615, 0.6347, 0.8435], ["O", 0.5963, 0.0984, 0.4665], ["O", 0.6137, 0.3615, 0.943], ["Ta", 0.2507, 0.3697, 0.7781], ["O", 0.2206, 0.1326, 0.9724], ["O", 0.4782, 0.1452, 0.8353], ["O", 0.4742, 0.4793, 0.8283], ["O", 0.1795, 0.137, 0.6681], ["O", 0.4011, 0.3137, 0.7733]]}, "definitions": "The barrier for holes is the channel's valence edge less the insulator's, and that for electrons is the insulator's conduction edge less the channel's. By our own rule, the glass's valence edge passes over one filled level for every 20 anions, which in oxides usually puts it 0.2 to 0.7 eV under the highest, and with nitrogen can put it further. Its conduction edge passes over up to as many empty levels that are spread over fewer than ten atoms.", "run_times": ["r²SCAN and HSE06 on the channel's crystal in our DFT code (8 atoms): 279 s on 16 vCPUs (AMD EPYC).", "melt, quench and vibrations of the glass with PET-MAD, 6 runs (105 atoms): 1,544 to 1,998 s each on 4 vCPUs (AMD EPYC, Intel Xeon).", "r²SCAN relaxation of the glass in our DFT code, 6 runs (105 atoms): 143 to 488 s each on 16 vCPUs (AMD EPYC).", "levels of the glass in our DFT code, once with HSE06 and twice with dielectric-dependent PBE0, 6 runs (105 atoms): 181 to 343 s each on 16 vCPUs (AMD EPYC).", "melt and quench of the insulator on the channel with PET-MAD, 10 runs (249 atoms): 1,349 to 2,766 s each on 16 vCPUs (AMD EPYC).", "r²SCAN relaxation of the stack in our DFT code, 10 runs (249 atoms): 269 to 1,065 s each on 16 vCPUs (AMD EPYC, Intel Xeon)."]}